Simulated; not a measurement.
{"formula": "Na2Cd(SO4)2·4H2O", "space_group": "P2_1/c", "property": "infrared spectrum", "method": {"name": "r²SCAN, from the harmonic vibrations at Γ and the Born charges", "program": "dft", "known_error": "In our tests of r²SCAN on 200 measured infrared and Raman lines of 41 crystals, half of the frequencies were within 1.6% and nine in ten within 7%, soft ones worst, but no intensity was compared with a measurement."}, "notes": ["By symmetry, the optical modes are 36Ag + 36Bg, seen in Raman spectra alone; and 38Au + 37Bu, seen in infrared spectra alone.", "Only a few kinds of bond are examined in naming a mode's motion, so it may also stretch others.", "The lines are at their harmonic, transverse frequencies. Stability away from Γ wasn't calculated. Intensities are areas, averaged over directions and for a mole of the formula as it's written. A relative one has the largest as 100, and is null where symmetry forbids the line. Brackets give the direction of the field that is absorbed. Only the main shares of the kinetic energy are given.", "Harmonic stretches of bonds to H lie several per cent above the real ones.", "The remaining notes are on the crystal's structure and ground state.", "The gap in r²SCAN is typically 20 to 30% too narrow, by our tests."], "values": {"infrared_active_lines": 75, "strongest_line_cm-1": 3463, "its_intensity_km_per_mol": 2771, "total_intensity_km_per_mol": 19096, "highest_polar_longitudinal_frequency_cm-1": 3515, "lines": [{"frequency_cm-1": 49, "symmetry": "Bu (⊥ b)", "relative_intensity": 0, "raman_active": false, "kinetic_energy": "O 50%, Cd 35%"}, {"frequency_cm-1": 59, "symmetry": "Au (∥ b)", "relative_intensity": 0, "raman_active": false, "kinetic_energy": "Cd 61%, O 26%"}, {"frequency_cm-1": 67, "symmetry": "Au (∥ b)", "relative_intensity": 0, "raman_active": false, "kinetic_energy": "O 52%, Cd 41%"}, {"frequency_cm-1": 72, "symmetry": "Ag", "relative_intensity": null, "raman_active": true, "kinetic_energy": "O 84%"}, {"frequency_cm-1": 74, "symmetry": "Bg", "relative_intensity": null, "raman_active": true, "kinetic_energy": "O 77%, S 16%"}, {"frequency_cm-1": 75, "symmetry": "Ag", "relative_intensity": null, "raman_active": true, "kinetic_energy": "O 63%, S 25%", "motion": "shifts SO₄ groups"}, {"frequency_cm-1": 77, "symmetry": "Bg", "relative_intensity": null, "raman_active": true, "kinetic_energy": "O 86%"}, {"frequency_cm-1": 80, "symmetry": "Bu (⊥ b)", "relative_intensity": 1, "raman_active": false, "kinetic_energy": "Cd 51%, O 37%"}, {"frequency_cm-1": 81, "symmetry": "Au (∥ b)", "relative_intensity": 0, "raman_active": false, "kinetic_energy": "O 44%, Cd 35%"}, {"frequency_cm-1": 87, "symmetry": "Bu (⊥ b)", "relative_intensity": 0, "raman_active": false, "kinetic_energy": "O 76%"}, {"frequency_cm-1": 89, "symmetry": "Bg", "relative_intensity": null, "raman_active": true, "kinetic_energy": "O 59%, Na 24%, S 15%"}, {"frequency_cm-1": 92, "symmetry": "Au (∥ b)", "relative_intensity": 2, "raman_active": false, "kinetic_energy": "Cd 49%, O 34%"}, {"frequency_cm-1": 98, "symmetry": "Bu (⊥ b)", "relative_intensity": 1, "raman_active": false, "kinetic_energy": "Cd 42%, O 36%"}, {"frequency_cm-1": 98, "symmetry": "Ag", "relative_intensity": null, "raman_active": true, "kinetic_energy": "O 68%, S 23%", "motion": "shifts SO₄ groups"}, {"frequency_cm-1": 104, "symmetry": "Bu (⊥ b)", "relative_intensity": 0, "raman_active": false, "kinetic_energy": "O 43%, Cd 40%"}, {"frequency_cm-1": 108, "symmetry": "Ag", "relative_intensity": null, "raman_active": true, "kinetic_energy": "O 77%"}, {"frequency_cm-1": 116, "symmetry": "Au (∥ b)", "relative_intensity": 0, "raman_active": false, "kinetic_energy": "O 67%, S 15%"}, {"frequency_cm-1": 118, "symmetry": "Bg", "relative_intensity": null, "raman_active": true, "kinetic_energy": "O 60%, Na 30%"}, {"frequency_cm-1": 120, "symmetry": "Au (∥ b)", "relative_intensity": 0, "raman_active": false, "kinetic_energy": "O 79%"}, {"frequency_cm-1": 123, "symmetry": "Au (∥ b)", "relative_intensity": 0, "raman_active": false, "kinetic_energy": "Na 71%, O 23%"}, {"frequency_cm-1": 129, "symmetry": "Bg", "relative_intensity": null, "raman_active": true, "kinetic_energy": "O 79%"}, {"frequency_cm-1": 133, "symmetry": "Ag", "relative_intensity": null, "raman_active": true, "kinetic_energy": "Na 69%, O 28%"}, {"frequency_cm-1": 135, "symmetry": "Bu (⊥ b)", "relative_intensity": 0, "raman_active": false, "kinetic_energy": "O 72%"}, {"frequency_cm-1": 142, "symmetry": "Ag", "relative_intensity": null, "raman_active": true, "kinetic_energy": "O 66%, Na 32%", "motion": "turns SO₄ groups"}, {"frequency_cm-1": 149, "symmetry": "Bg", "relative_intensity": null, "raman_active": true, "kinetic_energy": "Na 62%, O 28%"}, {"frequency_cm-1": 150, "symmetry": "Bu (⊥ b)", "relative_intensity": 8, "raman_active": false, "kinetic_energy": "Na 54%, O 32%"}, {"frequency_cm-1": 151, "symmetry": "Au (∥ b)", "relative_intensity": 1, "raman_active": false, "kinetic_energy": "O 70%"}, {"frequency_cm-1": 152, "symmetry": "Ag", "relative_intensity": null, "raman_active": true, "kinetic_energy": "O 56%, Na 35%"}, {"frequency_cm-1": 158, "symmetry": "Au (∥ b)", "relative_intensity": 4, "raman_active": false, "kinetic_energy": "Na 62%, O 26%"}, {"frequency_cm-1": 160, "symmetry": "Bu (⊥ b)", "relative_intensity": 1, "raman_active": false, "kinetic_energy": "Na 55%, O 31%"}, {"frequency_cm-1": 162, "symmetry": "Bg", "relative_intensity": null, "raman_active": true, "kinetic_energy": "O 54%, Na 38%"}, {"frequency_cm-1": 169, "symmetry": "Ag", "relative_intensity": null, "raman_active": true, "kinetic_energy": "Na 52%, O 42%"}, {"frequency_cm-1": 181, "symmetry": "Bg", "relative_intensity": null, "raman_active": true, "kinetic_energy": "O 46%, Na 42%"}, {"frequency_cm-1": 186, "symmetry": "Au (∥ b)", "relative_intensity": 0, "raman_active": false, "kinetic_energy": "O 73%, Na 16%", "motion": "shifts H₂O groups"}, {"frequency_cm-1": 187, "symmetry": "Bu (⊥ b)", "relative_intensity": 0, "raman_active": false, "kinetic_energy": "O 72%", "motion": "shifts H₂O groups"}, {"frequency_cm-1": 192, "symmetry": "Bg", "relative_intensity": null, "raman_active": true, "kinetic_energy": "O 60%, Na 32%"}, {"frequency_cm-1": 193, "symmetry": "Ag", "relative_intensity": null, "raman_active": true, "kinetic_energy": "O 78%", "motion": "shifts H₂O groups"}, {"frequency_cm-1": 196, "symmetry": "Au (∥ b)", "relative_intensity": 0, "raman_active": false, "kinetic_energy": "O 74%", "motion": "shifts H₂O groups"}, {"frequency_cm-1": 200, "symmetry": "Bu (⊥ b)", "relative_intensity": 4, "raman_active": false, "kinetic_energy": "O 56%, Na 34%"}, {"frequency_cm-1": 202, "symmetry": "Ag", "relative_intensity": null, "raman_active": true, "kinetic_energy": "O 70%, Na 20%"}, {"frequency_cm-1": 210, "symmetry": "Bg", "relative_intensity": null, "raman_active": true, "kinetic_energy": "O 80%", "motion": "shifts H₂O groups"}, {"frequency_cm-1": 213, "symmetry": "Bu (⊥ b)", "relative_intensity": 2, "raman_active": false, "kinetic_energy": "O 76%", "motion": "shifts H₂O groups"}, {"frequency_cm-1": 215, "symmetry": "Au (∥ b)", "relative_intensity": 2, "raman_active": false, "kinetic_energy": "O 72%, Na 18%", "motion": "shifts H₂O groups"}, {"frequency_cm-1": 217, "symmetry": "Au (∥ b)", "relative_intensity": 0, "raman_active": false, "kinetic_energy": "O 57%, Na 35%"}, {"frequency_cm-1": 219, "symmetry": "Bg", "relative_intensity": null, "raman_active": true, "kinetic_energy": "O 78%"}, {"frequency_cm-1": 222, "symmetry": "Ag", "relative_intensity": null, "raman_active": true, "kinetic_energy": "O 85%"}, {"frequency_cm-1": 224, "symmetry": "Ag", "relative_intensity": null, "raman_active": true, "kinetic_energy": "O 78%", "motion": "shifts H₂O groups"}, {"frequency_cm-1": 231, "symmetry": "Bu (⊥ b)", "relative_intensity": 2, "raman_active": false, "kinetic_energy": "O 73%, Na 19%"}, {"frequency_cm-1": 234, "symmetry": "Bg", "relative_intensity": null, "raman_active": true, "kinetic_energy": "O 87%", "motion": "shifts H₂O groups"}, {"frequency_cm-1": 243, "symmetry": "Au (∥ b)", "relative_intensity": 4, "raman_active": false, "kinetic_energy": "O 76%"}, {"frequency_cm-1": 246, "symmetry": "Bu (⊥ b)", "relative_intensity": 2, "raman_active": false, "kinetic_energy": "O 72%"}, {"frequency_cm-1": 277, "symmetry": "Bg", "relative_intensity": null, "raman_active": true, "kinetic_energy": "O 71%, Na 22%", "motion": "shifts H₂O groups"}, {"frequency_cm-1": 277, "symmetry": "Au (∥ b)", "relative_intensity": 0, "raman_active": false, "kinetic_energy": "O 60%, Na 32%", "motion": "shifts H₂O groups"}, {"frequency_cm-1": 283, "symmetry": "Ag", "relative_intensity": null, "raman_active": true, "kinetic_energy": "O 65%, Na 29%", "motion": "shifts H₂O groups"}, {"frequency_cm-1": 284, "symmetry": "Bu (⊥ b)", "relative_intensity": 1, "raman_active": false, "kinetic_energy": "O 61%, Na 31%", "motion": "shifts H₂O groups"}, {"frequency_cm-1": 287, "symmetry": "Ag", "relative_intensity": null, "raman_active": true, "kinetic_energy": "O 83%", "motion": "shifts H₂O groups"}, {"frequency_cm-1": 300, "symmetry": "Bg", "relative_intensity": null, "raman_active": true, "kinetic_energy": "O 76%", "motion": "shifts H₂O groups"}, {"frequency_cm-1": 322, "symmetry": "Bu (⊥ b)", "relative_intensity": 0, "raman_active": false, "kinetic_energy": "O 78%", "motion": "shifts H₂O groups"}, {"frequency_cm-1": 322, "symmetry": "Au (∥ b)", "relative_intensity": 1, "raman_active": false, "kinetic_energy": "O 77%", "motion": "shifts H₂O groups"}, {"frequency_cm-1": 351, "symmetry": "Bg", "relative_intensity": null, "raman_active": true, "kinetic_energy": "O 92%", "motion": "shifts H₂O groups"}, {"frequency_cm-1": 351, "symmetry": "Ag", "relative_intensity": null, "raman_active": true, "kinetic_energy": "O 92%", "motion": "shifts H₂O groups"}, {"frequency_cm-1": 363, "symmetry": "Au (∥ b)", "relative_intensity": 0, "raman_active": false, "kinetic_energy": "O 81%", "motion": "shifts H₂O groups"}, {"frequency_cm-1": 370, "symmetry": "Bu (⊥ b)", "relative_intensity": 2, "raman_active": false, "kinetic_energy": "O 82%", "motion": "shifts H₂O groups"}, {"frequency_cm-1": 433, "symmetry": "Au (∥ b)", "relative_intensity": 0, "raman_active": false, "kinetic_energy": "O 98%", "motion": "bends SO₄ groups"}, {"frequency_cm-1": 434, "symmetry": "Bu (⊥ b)", "relative_intensity": 0, "raman_active": false, "kinetic_energy": "O 99%", "motion": "bends SO₄ groups"}, {"frequency_cm-1": 435, "symmetry": "Bg", "relative_intensity": null, "raman_active": true, "kinetic_energy": "O 98%", "motion": "bends SO₄ groups"}, {"frequency_cm-1": 438, "symmetry": "Ag", "relative_intensity": null, "raman_active": true, "kinetic_energy": "O 99%", "motion": "bends SO₄ groups"}, {"frequency_cm-1": 464, "symmetry": "Bg", "relative_intensity": null, "raman_active": true, "kinetic_energy": "O 95%", "motion": "bends SO₄ groups"}, {"frequency_cm-1": 466, "symmetry": "Bu (⊥ b)", "relative_intensity": 0, "raman_active": false, "kinetic_energy": "O 97%", "motion": "bends SO₄ groups"}, {"frequency_cm-1": 471, "symmetry": "Ag", "relative_intensity": null, "raman_active": true, "kinetic_energy": "O 97%", "motion": "bends SO₄ groups"}, {"frequency_cm-1": 473, "symmetry": "Au (∥ b)", "relative_intensity": 1, "raman_active": false, "kinetic_energy": "O 94%", "motion": "bends SO₄ groups"}, {"frequency_cm-1": 559, "symmetry": "Bu (⊥ b)", "relative_intensity": 8, "raman_active": false, "kinetic_energy": "H 51%, O 37%"}, {"frequency_cm-1": 572, "symmetry": "Ag", "relative_intensity": null, "raman_active": true, "kinetic_energy": "H 53%, O 35%"}, {"frequency_cm-1": 575, "symmetry": "Bg", "relative_intensity": null, "raman_active": true, "kinetic_energy": "H 58%, O 34%", "motion": "turns H₂O groups"}, {"frequency_cm-1": 577, "symmetry": "Au (∥ b)", "relative_intensity": 0, "raman_active": false, "kinetic_energy": "H 58%, O 35%", "motion": "turns H₂O groups"}, {"frequency_cm-1": 587, "symmetry": "Bg", "relative_intensity": null, "raman_active": true, "kinetic_energy": "O 55%, H 33%", "motion": "bends SO₄ groups"}, {"frequency_cm-1": 595, "symmetry": "Bu (⊥ b)", "relative_intensity": 6, "raman_active": false, "kinetic_energy": "O 74%, S 21%", "motion": "bends SO₄ groups"}, {"frequency_cm-1": 596, "symmetry": "Au (∥ b)", "relative_intensity": 4, "raman_active": false, "kinetic_energy": "O 70%, S 19%", "motion": "bends SO₄ groups"}, {"frequency_cm-1": 599, "symmetry": "Ag", "relative_intensity": null, "raman_active": true, "kinetic_energy": "O 73%, S 20%", "motion": "bends SO₄ groups"}, {"frequency_cm-1": 604, "symmetry": "Ag", "relative_intensity": null, "raman_active": true, "kinetic_energy": "O 70%, S 23%", "motion": "bends SO₄ groups"}, {"frequency_cm-1": 608, "symmetry": "Au (∥ b)", "relative_intensity": 0, "raman_active": false, "kinetic_energy": "O 52%, H 36%", "motion": "bends SO₄ groups"}, {"frequency_cm-1": 609, "symmetry": "Bg", "relative_intensity": null, "raman_active": true, "kinetic_energy": "O 64%, S 19%, H 17%", "motion": "bends SO₄ groups"}, {"frequency_cm-1": 611, "symmetry": "Ag", "relative_intensity": null, "raman_active": true, "kinetic_energy": "H 74%, O 24%", "motion": "turns H₂O groups"}, {"frequency_cm-1": 613, "symmetry": "Bu (⊥ b)", "relative_intensity": 2, "raman_active": false, "kinetic_energy": "O 69%, S 20%", "motion": "bends SO₄ groups"}, {"frequency_cm-1": 617, "symmetry": "Bg", "relative_intensity": null, "raman_active": true, "kinetic_energy": "O 65%, S 18%, H 18%", "motion": "bends SO₄ groups"}, {"frequency_cm-1": 619, "symmetry": "Au (∥ b)", "relative_intensity": 0, "raman_active": false, "kinetic_energy": "O 53%, H 32%", "motion": "bends SO₄ groups"}, {"frequency_cm-1": 619, "symmetry": "Bu (⊥ b)", "relative_intensity": 4, "raman_active": false, "kinetic_energy": "H 74%, O 22%", "motion": "turns H₂O groups"}, {"frequency_cm-1": 630, "symmetry": "Au (∥ b)", "relative_intensity": 12, "raman_active": false, "kinetic_energy": "H 51%, O 37%"}, {"frequency_cm-1": 644, "symmetry": "Ag", "relative_intensity": null, "raman_active": true, "kinetic_energy": "H 47%, O 42%"}, {"frequency_cm-1": 672, "symmetry": "Bu (⊥ b)", "relative_intensity": 0, "raman_active": false, "kinetic_energy": "H 51%, O 40%"}, {"frequency_cm-1": 683, "symmetry": "Bg", "relative_intensity": null, "raman_active": true, "kinetic_energy": "H 62%, O 31%", "motion": "turns H₂O groups"}, {"frequency_cm-1": 720, "symmetry": "Bg", "relative_intensity": null, "raman_active": true, "kinetic_energy": "H 95%", "motion": "turns H₂O groups"}, {"frequency_cm-1": 725, "symmetry": "Au (∥ b)", "relative_intensity": 2, "raman_active": false, "kinetic_energy": "H 95%", "motion": "turns H₂O groups"}, {"frequency_cm-1": 725, "symmetry": "Ag", "relative_intensity": null, "raman_active": true, "kinetic_energy": "H 92%", "motion": "turns H₂O groups"}, {"frequency_cm-1": 733, "symmetry": "Bu (⊥ b)", "relative_intensity": 26, "raman_active": false, "kinetic_energy": "H 93%", "motion": "turns H₂O groups"}, {"frequency_cm-1": 743, "symmetry": "Ag", "relative_intensity": null, "raman_active": true, "kinetic_energy": "H 94%", "motion": "turns H₂O groups"}, {"frequency_cm-1": 765, "symmetry": "Bu (⊥ b)", "relative_intensity": 3, "raman_active": false, "kinetic_energy": "H 94%", "motion": "turns H₂O groups"}, {"frequency_cm-1": 791, "symmetry": "Bg", "relative_intensity": null, "raman_active": true, "kinetic_energy": "H 87%", "motion": "turns H₂O groups"}, {"frequency_cm-1": 792, "symmetry": "Au (∥ b)", "relative_intensity": 21, "raman_active": false, "kinetic_energy": "H 90%", "motion": "turns H₂O groups"}, {"frequency_cm-1": 867, "symmetry": "Bu (⊥ b)", "relative_intensity": 4, "raman_active": false, "kinetic_energy": "H 91%", "motion": "turns H₂O groups"}, {"frequency_cm-1": 869, "symmetry": "Au (∥ b)", "relative_intensity": 0, "raman_active": false, "kinetic_energy": "H 89%", "motion": "turns H₂O groups"}, {"frequency_cm-1": 872, "symmetry": "Bg", "relative_intensity": null, "raman_active": true, "kinetic_energy": "H 88%", "motion": "turns H₂O groups"}, {"frequency_cm-1": 884, "symmetry": "Ag", "relative_intensity": null, "raman_active": true, "kinetic_energy": "H 87%", "motion": "turns H₂O groups"}, {"frequency_cm-1": 929, "symmetry": "Ag", "relative_intensity": null, "raman_active": true, "kinetic_energy": "H 91%", "motion": "turns H₂O groups"}, {"frequency_cm-1": 933, "symmetry": "Bu (⊥ b)", "relative_intensity": 3, "raman_active": false, "kinetic_energy": "H 90%", "motion": "turns H₂O groups"}, {"frequency_cm-1": 933, "symmetry": "Bg", "relative_intensity": null, "raman_active": true, "kinetic_energy": "H 86%", "motion": "turns H₂O groups"}, {"frequency_cm-1": 934, "symmetry": "Au (∥ b)", "relative_intensity": 0, "raman_active": false, "kinetic_energy": "H 85%", "motion": "turns H₂O groups"}, {"frequency_cm-1": 974, "symmetry": "Ag", "relative_intensity": null, "raman_active": true, "kinetic_energy": "O 93%", "motion": "stretches S–O symmetrically"}, {"frequency_cm-1": 977, "symmetry": "Au (∥ b)", "relative_intensity": 0, "raman_active": false, "kinetic_energy": "O 89%", "motion": "stretches S–O symmetrically"}, {"frequency_cm-1": 977, "symmetry": "Bu (⊥ b)", "relative_intensity": 5, "raman_active": false, "kinetic_energy": "O 91%", "motion": "stretches S–O symmetrically"}, {"frequency_cm-1": 981, "symmetry": "Bg", "relative_intensity": null, "raman_active": true, "kinetic_energy": "O 87%", "motion": "stretches S–O symmetrically"}, {"frequency_cm-1": 1051, "symmetry": "Ag", "relative_intensity": null, "raman_active": true, "kinetic_energy": "O 53%, S 43%", "motion": "stretches S–O antisymmetrically"}, {"frequency_cm-1": 1055, "symmetry": "Bu (⊥ b)", "relative_intensity": 53, "raman_active": false, "kinetic_energy": "O 54%, S 44%", "motion": "stretches S–O antisymmetrically"}, {"frequency_cm-1": 1061, "symmetry": "Au (∥ b)", "relative_intensity": 2, "raman_active": false, "kinetic_energy": "O 53%, S 42%", "motion": "stretches S–O antisymmetrically"}, {"frequency_cm-1": 1068, "symmetry": "Bg", "relative_intensity": null, "raman_active": true, "kinetic_energy": "O 54%, S 43%", "motion": "stretches S–O antisymmetrically"}, {"frequency_cm-1": 1095, "symmetry": "Bu (⊥ b)", "relative_intensity": 40, "raman_active": false, "kinetic_energy": "O 56%, S 43%", "motion": "stretches S–O antisymmetrically"}, {"frequency_cm-1": 1096, "symmetry": "Ag", "relative_intensity": null, "raman_active": true, "kinetic_energy": "O 55%, S 42%", "motion": "stretches S–O antisymmetrically"}, {"frequency_cm-1": 1101, "symmetry": "Au (∥ b)", "relative_intensity": 23, "raman_active": false, "kinetic_energy": "O 55%, S 42%", "motion": "stretches S–O antisymmetrically"}, {"frequency_cm-1": 1154, "symmetry": "Bg", "relative_intensity": null, "raman_active": true, "kinetic_energy": "O 53%, S 43%", "motion": "stretches S–O antisymmetrically"}, {"frequency_cm-1": 1163, "symmetry": "Au (∥ b)", "relative_intensity": 26, "raman_active": false, "kinetic_energy": "O 55%, S 44%", "motion": "stretches S–O antisymmetrically"}, {"frequency_cm-1": 1164, "symmetry": "Bu (⊥ b)", "relative_intensity": 22, "raman_active": false, "kinetic_energy": "O 55%, S 44%", "motion": "stretches S–O antisymmetrically"}, {"frequency_cm-1": 1188, "symmetry": "Ag", "relative_intensity": null, "raman_active": true, "kinetic_energy": "O 54%, S 43%", "motion": "stretches S–O antisymmetrically"}, {"frequency_cm-1": 1194, "symmetry": "Bg", "relative_intensity": null, "raman_active": true, "kinetic_energy": "O 54%, S 43%", "motion": "stretches S–O antisymmetrically"}, {"frequency_cm-1": 1607, "symmetry": "Au (∥ b)", "relative_intensity": 0, "raman_active": false, "kinetic_energy": "H 94%", "motion": "bends H₂O groups"}, {"frequency_cm-1": 1608, "symmetry": "Bu (⊥ b)", "relative_intensity": 2, "raman_active": false, "kinetic_energy": "H 94%", "motion": "bends H₂O groups"}, {"frequency_cm-1": 1609, "symmetry": "Ag", "relative_intensity": null, "raman_active": true, "kinetic_energy": "H 94%", "motion": "bends H₂O groups"}, {"frequency_cm-1": 1613, "symmetry": "Bg", "relative_intensity": null, "raman_active": true, "kinetic_energy": "H 94%", "motion": "bends H₂O groups"}, {"frequency_cm-1": 1677, "symmetry": "Ag", "relative_intensity": null, "raman_active": true, "kinetic_energy": "H 93%", "motion": "bends H₂O groups"}, {"frequency_cm-1": 1679, "symmetry": "Bg", "relative_intensity": null, "raman_active": true, "kinetic_energy": "H 93%", "motion": "bends H₂O groups"}, {"frequency_cm-1": 1680, "symmetry": "Au (∥ b)", "relative_intensity": 0, "raman_active": false, "kinetic_energy": "H 93%", "motion": "bends H₂O groups"}, {"frequency_cm-1": 1681, "symmetry": "Bu (⊥ b)", "relative_intensity": 11, "raman_active": false, "kinetic_energy": "H 93%", "motion": "bends H₂O groups"}, {"frequency_cm-1": 3325, "symmetry": "Ag", "relative_intensity": null, "raman_active": true, "kinetic_energy": "H 94%", "motion": "stretches O–H"}, {"frequency_cm-1": 3326, "symmetry": "Au (∥ b)", "relative_intensity": 50, "raman_active": false, "kinetic_energy": "H 94%", "motion": "stretches O–H"}, {"frequency_cm-1": 3338, "symmetry": "Bg", "relative_intensity": null, "raman_active": true, "kinetic_energy": "H 95%", "motion": "stretches O–H"}, {"frequency_cm-1": 3338, "symmetry": "Bu (⊥ b)", "relative_intensity": 62, "raman_active": false, "kinetic_energy": "H 95%", "motion": "stretches O–H"}, {"frequency_cm-1": 3391, "symmetry": "Ag", "relative_intensity": null, "raman_active": true, "kinetic_energy": "H 94%", "motion": "stretches O–H"}, {"frequency_cm-1": 3393, "symmetry": "Au (∥ b)", "relative_intensity": 64, "raman_active": false, "kinetic_energy": "H 93%", "motion": "stretches O–H"}, {"frequency_cm-1": 3399, "symmetry": "Bg", "relative_intensity": null, "raman_active": true, "kinetic_energy": "H 93%", "motion": "stretches O–H"}, {"frequency_cm-1": 3403, "symmetry": "Bu (⊥ b)", "relative_intensity": 6, "raman_active": false, "kinetic_energy": "H 93%", "motion": "stretches O–H"}, {"frequency_cm-1": 3454, "symmetry": "Au (∥ b)", "relative_intensity": 8, "raman_active": false, "kinetic_energy": "H 96%", "motion": "stretches O–H symmetrically"}, {"frequency_cm-1": 3461, "symmetry": "Ag", "relative_intensity": null, "raman_active": true, "kinetic_energy": "H 95%", "motion": "stretches O–H"}, {"frequency_cm-1": 3463, "symmetry": "Bu (⊥ b)", "relative_intensity": 100, "raman_active": false, "kinetic_energy": "H 94%", "motion": "stretches O–H"}, {"frequency_cm-1": 3466, "symmetry": "Bg", "relative_intensity": null, "raman_active": true, "kinetic_energy": "H 96%", "motion": "stretches O–H symmetrically"}, {"frequency_cm-1": 3485, "symmetry": "Bu (⊥ b)", "relative_intensity": 64, "raman_active": false, "kinetic_energy": "H 94%", "motion": "stretches O–H"}, {"frequency_cm-1": 3486, "symmetry": "Ag", "relative_intensity": null, "raman_active": true, "kinetic_energy": "H 94%", "motion": "stretches O–H"}, {"frequency_cm-1": 3509, "symmetry": "Au (∥ b)", "relative_intensity": 10, "raman_active": false, "kinetic_energy": "H 93%", "motion": "stretches O–H antisymmetrically"}, {"frequency_cm-1": 3513, "symmetry": "Bg", "relative_intensity": null, "raman_active": true, "kinetic_energy": "H 92%", "motion": "stretches O–H antisymmetrically"}]}, "structure": {"cell": {"a": 5.519, "b": 8.395, "c": 11.275, "beta": 98.44}, "sites": [["Na", "4e", 0.1207, 0.0754, 0.3667], ["Cd", "2a", 0, 0, 0], ["H", "4e", 0.22, 0.6488, 0.332], ["H", "4e", 0.2412, 0.0367, 0.806], ["H", "4e", 0.2515, 0.7133, 0.0148], ["H", "4e", 0.3421, 0.7105, 0.6381], ["S", "4e", 0.3834, 0.2091, 0.6374], ["O", "4e", 0.127, 0.549, 0.3204], ["O", "4e", 0.193, 0.7301, 0.5811], ["O", "4e", 0.2109, 0.092, 0.5766], ["O", "4e", 0.3442, 0.1319, 0.0808], ["O", "4e", 0.3558, 0.2193, 0.7672], ["O", "4e", 0.3578, 0.6623, 0.8699]], "relaxed_in": "r²SCAN", "starting_structure": "a measured one from the Crystallography Open Database"}, "ground_state": {"method": "r²SCAN", "program": "dft", "energy_above_hull_meV_per_atom": 1, "magnetic_order": "none"}, "notes_on_the_results": {"notes": ["The Born charges, as means over directions and each element's atoms, are 1.14 for Na, 2.34 for Cd, 0.59 for H, 3.34 for S and −1.34 for O. A line's dipole needn't follow from the mean Born charges, since their principal values run from 0.26 to 1.32 for H and from −2.45 to −0.79 for O."]}, "run_times": {"this_property": ["r²SCAN DFPT Γ-point phonons, permittivity and Born charges with their ground state (50 atoms, 16 k-points, further k-points of its own for the field's response): 2.7 min on 16 vCPUs (Intel Xeon)."]}}